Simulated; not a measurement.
{"material": "amorphous SiO₂/largely crystalline HfO₂ with an oxide layer of 75% Sc and 25% Ge", "family": "dipole layers between amorphous silica and largely crystalline hafnia", "design": {"dopant": "Ge", "codopant": "Sc", "share": 75}, "added_cations_1e14_per_cm2": {"Ge": 1.81, "Sc": 5.44}, "method": "Learned potentials made this structure. NEP89 quenched the two films, and PET-MAD relaxed them, and then, with every mass set to 25 u, melted the middle of the stack at 5000 K, held it at 3200 K for 4.5 ps, cooled it to 1400 K in 9 ps and then to 100 K, and relaxed it. r²SCAN at 500 eV (PAW, Γ point, dipole correction) then relaxed it for up to 12 steps, towards 0.12 eV/Å. Atoms tagged 0 stayed where the potentials put them, and those tagged 2 moved as one body. The undoped stacks' and crystalline oxides' values were calculated beforehand in the DFT code, with the same PAW files. A threshold shift is the vacuum step of a blank, which is the same stack with a layer of HfO₂, less this stack's.", "check_against_measurements": "This method missed its check: for six elements, differences between mean shifts were 0.32 V off, where 0.25 was allowed and predicting no change gives 0.44. That supports a large change's direction, and not its size. The other quantities are unchecked. No measured shift was compared for Ge. Measured with Sc alone, in other stacks: −0.05 V for a whole film of its oxide, with fixed charge taken out (Adachi et al., ECS Transactions 11(4), 157, 2007).", "limits": "There is no silicon channel, gate metal or fixed charge, and the layer was put at the interface by hand. The potentials have no explicit long-range electrostatics. PET-MAD's energies favour large dipoles more than r²SCAN's do, so it probably exaggerates differences between layers. The slab's free faces can set its gap. The melt's height is fixed by an assumed volume for each oxide, which the added thickness mostly repeats.", "note": "This is one small glass. Its step scatters from glass to glass by 0.6 to 1.2 V, depending on the layer, so only the mean of many is a prediction. A state's shares are as the DFT code divides it among the atoms, and another division would give other shares.", "zero_of_the_shifts": "The blank only adds HfO₂ to HfO₂, which should shift nothing, yet its vacuum step lies 0.26 ± 0.05 V from that of the stack with no layer, for an unknown cause. So the zero of these shifts is unsure by about that much, and those from the blank were mostly more negative than the measured ones. This layer's mean shift is negative from the blank and positive from the stack with no layer, so the calculation doesn't show which way it moves a threshold.", "threshold_shift_of_all_cells_V": {"mean": -0.05, "standard_error": 0.074, "cells": 128, "mean_from_the_stack_with_no_layer": 0.215}, "r2SCAN": {"vacuum_step_hafnia_less_silica_eV": -2.365, "slab_gap_eV": 3.174, "highest_filled_state_shares": {"O": 0.94, "Si": 0.04, "Hf": 0.0, "Sc": 0.02, "Ge": 0.0}, "lowest_empty_state_shares": {"O": 0.39, "Si": 0.0, "Hf": 0.61, "Sc": 0.0, "Ge": 0.0}, "threshold_shift_V": 0.948, "largest_force_left_eV_per_angstrom": 0.052, "dopants": {"Ge": {"effective_coordination_number": 3.93, "oxygen_bond_angstrom": 1.754, "share_of_its_oxygens_on_Si": 0.38, "share_of_its_oxygens_on_Hf": 0.38}, "Sc": {"effective_coordination_number": 4.85, "oxygen_bond_angstrom": 2.059, "share_of_its_oxygens_on_Si": 0.62, "share_of_its_oxygens_on_Hf": 0.42}}, "Si_O_Si_bridges": 39, "oxygens_on_one_Si": 18, "O_O_bonds": 0}, "structure_from_the_learned_potentials": {"cell_angstrom": [10.5, 10.5, 29.0], "elements": "O O O O O O Si O O O O O Si Si O O Si O O Si O O Si Si O O O Si O Si Si O O O O O Si O O O Si O O Si Si Si O Si Si Si Si Si O O Si Si O O O O O Si O O Si O O O O O O O Hf O Hf Hf O Hf Hf Hf O Hf O O O O O O O Hf Hf O Hf Hf O O O O Hf O O O Hf O O O O Hf O O O O O Hf O O O Hf Hf Hf O Hf O O O Hf Hf O O O O O O O O O O Hf Hf O O O Hf O O O Sc O O O Ge Sc Ge Sc Sc Sc O O O O O O O O Sc", "tags": "110111010000111101000011111101010110011010100010111110011111100110000001211121212222122121212111212211212112111221112111122221221122122221211122111111111111111111111", "positions_angstrom": [[9.088, 1.847, 12.672], [7.606, 0.138, 15.766], [5.738, 10.232, 6.33], [6.323, 0.991, 13.629], [3.591, 5.437, 13.429], [4.996, 2.661, 9.17], [6.43, 6.566, 7.558], [3.478, 6.938, 15.287], [1.25, 0.537, 7.443], [0.655, 1.933, 5.323], [3.642, 8.702, 6.768], [6.142, 5.999, 9.08], [6.404, 2.77, 9.992], [6.595, 5.746, 10.611], [10.044, 1.347, 9.155], [4.545, 8.313, 13.167], [0.728, 7.141, 7.959], [2.303, 2.033, 9.355], [9.621, 7.134, 5.413], [8.644, 1.46, 8.298], [10.139, 5.967, 7.717], [3.02, 0.403, 5.65], [3.932, 5.102, 11.837], [9.33, 2.908, 13.813], [7.951, 7.221, 13.594], [1.828, 2.294, 16.604], [10.111, 7.736, 12.366], [2.508, 5.843, 14.591], [0.461, 9.756, 5.218], [8.488, 7.743, 12.115], [0.999, 1.764, 8.48], [5.353, 5.99, 11.682], [2.16, 6.698, 7.307], [1.232, 7.406, 9.495], [6.841, 4.168, 10.692], [4.944, 6.432, 6.844], [1.363, 0.512, 5.827], [7.669, 2.48, 9.041], [1.887, 8.698, 13.53], [7.773, 0.113, 8.072], [3.854, 1.473, 9.397], [8.379, 9.39, 5.901], [3.176, 2.602, 14.496], [7.14, 9.61, 6.958], [4.124, 10.233, 6.708], [3.674, 7.267, 7.479], [6.382, 1.685, 11.178], [10.28, 2.947, 6.308], [2.729, 7.364, 10.187], [1.726, 2.937, 15.117], [3.241, 9.143, 12.685], [0.565, 7.827, 13.669], [1.083, 6.314, 14.003], [0.056, 8.493, 7.364], [9.87, 8.713, 5.911], [6.896, 1.448, 15.041], [3.4, 0.149, 13.152], [2.879, 8.632, 11.164], [1.487, 7.515, 16.882], [2.843, 5.918, 10.954], [10.281, 8.39, 15.012], [9.252, 5.818, 6.36], [8.962, 2.128, 6.846], [7.883, 6.644, 11.055], [0.453, 8.725, 16.465], [9.746, 4.379, 5.717], [3.961, 7.389, 9.074], [6.796, 8.162, 7.622], [7.65, 5.815, 6.766], [4.055, 0.388, 8.201], [0.745, 3.134, 7.623], [4.018, 0.792, 10.804], [5.16, 6.656, 22.252], [6.984, 4.235, 18.02], [5.191, 0.38, 18.487], [8.63, 5.56, 18.365], [5.159, 2.772, 23.726], [6.868, 8.14, 19.683], [3.41, 4.068, 23.356], [1.808, 0.749, 18.026], [1.66, 2.773, 23.728], [6.911, 9.32, 23.353], [10.41, 0.29, 21.967], [6.91, 2.819, 21.771], [8.544, 6.877, 20.137], [5.162, 8.025, 23.723], [5.16, 10.465, 23.778], [5.181, 1.676, 20.142], [3.408, 2.818, 21.771], [1.465, 5.656, 18.354], [3.41, 9.319, 23.353], [6.891, 6.761, 18.196], [6.908, 4.069, 23.355], [10.411, 3.01, 19.61], [5.207, 9.444, 19.89], [3.242, 4.572, 18.119], [3.41, 0.291, 21.964], [6.959, 1.5, 18.235], [8.658, 6.655, 22.253], [10.413, 8.069, 21.767], [3.375, 9.892, 18.259], [8.675, 4.156, 19.86], [10.41, 9.316, 23.354], [1.771, 1.734, 19.932], [3.411, 5.541, 21.966], [3.757, 1.903, 18.075], [5.179, 4.205, 19.786], [1.66, 6.655, 22.251], [1.39, 9.508, 19.501], [8.666, 1.641, 20.103], [5.788, 2.31, 15.866], [8.66, 8.024, 23.724], [8.66, 10.466, 23.782], [6.924, 2.985, 19.675], [10.22, 6.788, 18.344], [10.329, 1.423, 18.191], [10.411, 2.816, 21.773], [8.636, 0.33, 18.432], [10.332, 8.292, 19.653], [3.369, 3.19, 19.712], [8.632, 9.453, 19.873], [5.161, 1.406, 22.253], [3.411, 8.068, 21.769], [1.66, 5.214, 23.778], [5.16, 5.215, 23.78], [5.14, 5.66, 18.332], [1.66, 1.405, 22.255], [8.661, 2.774, 23.728], [8.488, 5.454, 16.088], [10.431, 4.344, 18.014], [8.656, 5.215, 23.782], [6.908, 5.541, 21.966], [1.737, 6.955, 19.994], [6.914, 8.07, 21.768], [1.66, 8.023, 23.722], [6.912, 0.293, 21.965], [1.661, 10.464, 23.781], [3.341, 8.401, 19.683], [10.409, 4.069, 23.357], [4.933, 10.062, 16.411], [5.138, 6.914, 20.141], [1.572, 4.263, 19.935], [8.662, 1.406, 22.256], [10.408, 5.541, 21.968], [6.586, 5.081, 14.233], [1.57, 9.939, 16.389], [7.667, 0.61, 12.128], [2.081, 4.567, 15.542], [8.14, 2.586, 14.994], [3.825, 7.304, 18.031], [8.241, 5.676, 14.345], [3.304, 8.577, 16.458], [6.495, 9.299, 16.214], [4.421, 1.667, 12.488], [6.809, 4.116, 16.014], [3.914, 3.173, 16.383], [6.262, 7.755, 15.594], [9.854, 9.238, 17.573], [6.936, 9.451, 17.964], [4.068, 3.545, 11.727], [0.326, 2.716, 14.411], [7.979, 9.21, 11.816], [9.21, 4.501, 13.472], [5.03, 4.867, 16.42], [5.292, 6.812, 14.069]]}, "structure_after_r2SCAN": {"cell_angstrom": [10.5, 10.5, 29.0], "elements": "O O O O O O Si O O O O O Si Si O O Si O O Si O O Si Si O O O Si O Si Si O O O O O Si O O O Si O O Si Si Si O Si Si Si Si Si O O Si Si O O O O O Si O O Si O O O O O O O Hf O Hf Hf O Hf Hf Hf O Hf O O O O O O O Hf Hf O Hf Hf O O O O Hf O O O Hf O O O O Hf O O O O O Hf O O O Hf Hf Hf O Hf O O O Hf Hf O O O O O O O O O O Hf Hf O O O Hf O O O Sc O O O Ge Sc Ge Sc Sc Sc O O O O O O O O Sc", "tags": "110111010000111101000011111101010110011010100010111110011111100110000001211121212222122121212111212211212112111221112111122221221122122221211122111111111111111111111", "positions_angstrom": [[8.948, 1.619, 12.792], [7.365, -0.209, 15.863], [5.738, 10.232, 6.33], [6.2, 0.781, 13.673], [3.432, 5.256, 13.452], [4.974, 2.615, 9.215], [6.43, 6.566, 7.558], [3.337, 6.607, 15.432], [1.25, 0.537, 7.443], [0.655, 1.933, 5.323], [3.642, 8.702, 6.768], [6.142, 5.999, 9.08], [6.383, 2.69, 10.024], [6.504, 5.67, 10.625], [10.044, 1.347, 9.15], [4.402, 8.13, 13.375], [0.728, 7.141, 7.959], [2.295, 2.025, 9.367], [9.621, 7.134, 5.413], [8.644, 1.46, 8.298], [10.139, 5.967, 7.717], [3.02, 0.403, 5.65], [3.833, 4.958, 11.851], [9.161, 2.639, 13.974], [7.824, 6.935, 13.726], [1.634, 2.005, 16.768], [9.983, 7.554, 12.486], [2.363, 5.564, 14.665], [0.461, 9.756, 5.218], [8.36, 7.542, 12.279], [0.999, 1.764, 8.48], [5.256, 5.854, 11.725], [2.16, 6.698, 7.307], [1.229, 7.373, 9.502], [6.767, 4.1, 10.708], [4.944, 6.432, 6.844], [1.363, 0.512, 5.827], [7.658, 2.445, 9.076], [1.759, 8.518, 13.638], [7.773, 0.113, 8.072], [3.828, 1.436, 9.406], [8.379, 9.39, 5.901], [2.988, 2.323, 14.666], [7.14, 9.61, 6.958], [4.124, 10.233, 6.708], [3.674, 7.267, 7.479], [6.337, 1.596, 11.205], [10.28, 2.947, 6.308], [2.723, 7.265, 10.188], [1.538, 2.675, 15.28], [3.131, 8.958, 12.806], [0.453, 7.617, 13.773], [0.969, 6.1, 14.07], [0.056, 8.493, 7.364], [9.87, 8.713, 5.911], [6.729, 1.128, 15.131], [3.301, -0.011, 13.158], [2.858, 8.436, 11.279], [1.271, 7.164, 17.048], [2.811, 5.779, 10.897], [10.143, 8.108, 15.13], [9.252, 5.818, 6.36], [8.962, 2.128, 6.846], [7.785, 6.525, 11.145], [0.254, 8.378, 16.614], [9.746, 4.379, 5.717], [3.961, 7.389, 9.074], [6.796, 8.162, 7.622], [7.65, 5.815, 6.766], [4.055, 0.388, 8.201], [0.745, 3.134, 7.623], [3.965, 0.67, 10.776], [4.934, 6.23, 22.423], [6.791, 3.823, 18.177], [4.971, -0.032, 18.661], [8.409, 5.158, 18.538], [4.933, 2.346, 23.896], [6.648, 7.73, 19.844], [3.183, 3.642, 23.526], [1.61, 0.413, 18.148], [1.434, 2.347, 23.899], [6.685, 8.893, 23.524], [10.184, -0.136, 22.138], [6.683, 2.393, 21.942], [8.319, 6.456, 20.306], [4.936, 7.598, 23.894], [4.933, 10.039, 23.948], [4.943, 1.26, 20.316], [3.182, 2.392, 21.941], [1.235, 5.232, 18.526], [3.184, 8.893, 23.524], [6.662, 6.36, 18.368], [6.681, 3.642, 23.526], [10.182, 2.596, 19.779], [4.995, 9.022, 20.052], [3.024, 4.186, 18.306], [3.184, -0.135, 22.134], [6.741, 1.094, 18.416], [8.432, 6.229, 22.424], [10.187, 7.643, 21.938], [3.139, 9.519, 18.457], [8.454, 3.742, 20.044], [10.184, 8.89, 23.525], [1.562, 1.321, 20.092], [3.185, 5.115, 22.137], [3.556, 1.512, 18.231], [4.968, 3.789, 19.947], [1.433, 6.229, 22.422], [1.179, 9.07, 19.708], [8.451, 1.222, 20.277], [5.622, 1.954, 15.99], [8.434, 7.598, 23.895], [8.433, 10.039, 23.953], [6.708, 2.581, 19.835], [10.011, 6.376, 18.518], [10.121, 1.016, 18.361], [10.184, 2.39, 21.944], [8.424, -0.078, 18.606], [10.118, 7.88, 19.822], [3.156, 2.783, 19.879], [8.414, 9.034, 20.037], [4.935, 0.979, 22.423], [3.185, 7.642, 21.939], [1.433, 4.788, 23.949], [4.933, 4.789, 23.951], [4.911, 5.26, 18.5], [1.434, 0.979, 22.426], [8.435, 2.348, 23.899], [8.288, 5.136, 16.27], [10.2, 3.926, 18.188], [8.43, 4.788, 23.952], [6.682, 5.115, 22.136], [1.524, 6.524, 20.172], [6.687, 7.643, 21.938], [1.433, 7.597, 23.893], [6.686, -0.133, 22.136], [1.434, 10.038, 23.951], [3.104, 8.003, 19.857], [10.183, 3.643, 23.528], [4.709, 9.665, 16.592], [4.922, 6.49, 20.321], [1.338, 3.844, 20.104], [8.436, 0.98, 22.427], [10.181, 5.115, 22.138], [6.399, 4.814, 14.404], [1.374, 9.593, 16.564], [7.547, 0.434, 12.167], [1.875, 4.311, 15.628], [7.97, 2.266, 15.136], [3.619, 6.924, 18.21], [8.056, 5.406, 14.524], [3.091, 8.195, 16.648], [6.289, 8.947, 16.35], [4.336, 1.489, 12.466], [6.619, 3.786, 16.15], [3.757, 2.763, 16.52], [6.123, 7.395, 15.733], [9.644, 8.844, 17.728], [6.734, 9.059, 18.109], [3.974, 3.397, 11.776], [0.135, 2.414, 14.602], [7.818, 9.011, 12.057], [9.036, 4.232, 13.668], [4.83, 4.474, 16.6], [5.136, 6.569, 14.16]]}, "run_times": ["melt and quench of 2 cells with the learned potential PET-MAD, 64 runs (165 atoms): 1,991 to 5,880 s each on 4 vCPUs (AMD EPYC, Intel Xeon).", "r²SCAN relaxation, 128 runs (165 atoms): 129 to 1,307 s each on 16 vCPUs (AMD EPYC, Intel Xeon).", "HSE06 single point, 4 runs (165 atoms): 437 to 1,139 s each on 16 vCPUs (AMD EPYC, Intel Xeon)."]}